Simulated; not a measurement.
{"fragment": "cyclo[C(CHCH2)CCCHCH]", "formula": "C7H5", "face": "NiSi₂(111)", "about": "Part of a network of reactions for the thermal atomic layer deposition of NiSi2 on itself. The slab was cut from the crystal at rev-vdW-DF2's lattice (a = 5.437 Å), and is 10.9 Å thick, with its lowest 50% of atoms held and Si outermost. In rev-vdW-DF2 it had the lowest surface energy of 18 endings of 9 low-index faces that aren't polar, each in its smallest cell, at chemical potentials midway between those of the film's equilibria with its two neighbouring solids. In rev-vdW-DF2's tests of this slab with Cl, CO and an adatom, a finer k-mesh than the energies' moved an energy of adsorption by up to 0.02 eV (2.5%), a wider cell (where the site was the same) by 0.009 eV (1.1%), and more held layers by 0.01 eV (1.2%), where the percentages are of those energies' mean size.", "method": "Plane-wave PAW DFT. rev-vdW-DF2 made the structures and vibrations, from starts that learned potentials proposed, and r²SCAN+rVV10, optB88-vdW and RPBE are single points on those structures. optB88-vdW is close kin to rev-vdW-DF2, so their agreement shows little, and RPBE has no dispersion, so it binds large fragments too weakly. A star marks what is adsorbed. Each fragment is alone in its cell on a clean face, where a film that grows is crowded and rough. Energies are electronic, with no zero-point energy unless they say so. The slab is Ni36Si72, with its lowest 54 atoms held, in a cell of 1.15 nm² by 27.5 Å, with a dipole correction. Its k-mesh is 2×2 shifted for structures and 3×3 shifted for energies, which are extrapolated from a Gaussian smearing of 0.2 eV. Each energy had a search for lower electronic states. rev-vdW-DF2's also tested for a magnet, and the other methods have spin only where it found one. Free molecules and solids were relaxed in rev-vdW-DF2 too, in cells and meshes of their own, and each method has one cutoff for them and the slab. Atoms count as bonded within 1.22 times the sum of their covalent radii plus 0.1 Å, and hollows of different stacking aren't told apart. Wavenumbers are with the slab held still, so by the reduced mass the stretch of a bond to one of its atoms is too low, by up to about half where that atom is much the lighter.", "search": "The learned potential PET-MAD relaxed 112 starts, which were made by docking it at random sites. It then tried 96 changes to the lowest. Another learned potential relaxed 144 more starts. DFT relaxed 2 of the proposed structures.", "known_errors": ["Against 9 binding energies of H, O and small molecules on Ru, Rh and Ir, derived from measurements, the mean absolute error was 0.33 eV (29% of the mean size) in rev-vdW-DF2, 0.49 (43%) in r²SCAN+rVV10, 0.33 (29%) in optB88-vdW and 0.29 (25%) in RPBE. In rev-vdW-DF2, all of them were too strong. RPBE's error is mostly that of NH₃ and two alkanes, which it binds too weakly or not at all. In rev-vdW-DF2, 7 differences between them of over 0.2 eV (0.61 on average) were 25% off, and 100% had the right sign. So rev-vdW-DF2 missed our pass mark (0.2 eV and 25%, with differences under 50% off and 85% right in sign). Trends between faces are barely tested. No measured case had a halogen, a precursor or a large ligand, or was on Mo or a compound.", "A random 75 early fragments were searched again, about three times as hard and from another seed. In rev-vdW-DF2 that found a state over 0.1 eV lower (3% of a mean formation energy) in 6 of them, by at most 0.8 eV. The larger ones among them had had about 50 to 65 starts on PET-MAD, where later ones have 112."], "first_starts_that_became_something_else_on_PET-MAD": {"[CH2][CH]1[C]2[C][CH][CH][C]21*": 1, "[CH2][CH][C]1[C]2[C]3[CH][CH]132*": 1, "[CH2][CH][C][CH]12[C][C]1[CH]2*": 1, "[CH2][CH]1[C]2[C][C][CH][CH]21*": 1, "others": 1}, "formation_energy_eV": {"reaction": "7 CH4(g) → cyclo[C(CHCH2)CCCHCH]* + 11.5 H2(g)", "rev-vdW-DF2": 8.15, "r²SCAN+rVV10": 9.08, "optB88-vdW": 8.13, "RPBE": 10.3, "range": "2.17 eV, 24% of their mean size (0.95 eV without RPBE)", "signs": "agree"}, "in_rev-vdW-DF2": {"bonded": "C to 1 Si (×2); C to 1 Ni and 1 Si (×2)", "bonds_to_the_slab_Å": {"C1–Si(s)": [2.01], "C7–Si(s)": [1.88], "C7–Ni(s)": [2.24], "C8–Si(s)": [1.9], "C8–Ni(s)": [2.3], "C11–Si(s)": [2.17]}, "own_bonds_Å": {"C1–C4": 1.45, "C4–C6": 1.38, "C6–C7": 1.46, "C7–C8": 1.46, "C8–C9": 1.43, "C6–C11": 1.48, "C9–C11": 1.44}, "bader_charge_e": -2.2, "bader_charges_e": {"C1": -0.51, "C4": -0.04, "C6": -0.03, "C7": -0.75, "C8": -0.71, "C9": -0.06, "C11": -0.32}, "work_function_eV": {"clean": 4.74, "with_it": 4.29}, "d_band_centre_of_the_bonded_atoms_when_clean_eV": -2.67, "largest_move_of_a_slab_atom_Å": 0.11, "poses_and_their_eV_above_it_on_the_structures_mesh": [["C to 1 Si (×2); C to 1 Ni and 1 Si (×2)", 0.0], ["C to 1 Si; C to 1 Ni and 1 Si (×2)", 0.08]], "structure_Å": "C1 0.00 0.00 2.06; H2 1.08 0.01 2.27; H3 -0.52 -0.81 2.59; C4 -0.68 1.28 2.08; H5 -1.78 1.22 2.06; C6 -0.17 2.55 1.89; C7 -0.95 3.61 1.27; C8 -0.16 4.84 1.33; C9 1.06 4.52 1.98; H10 1.87 5.23 2.17; C11 1.19 3.09 2.10; H12 1.93 2.60 2.73; Si(s) -0.19 -0.36 0.09; Ni(s) -0.20 4.00 -0.81; Si(s) -2.22 3.02 0.01; Si(s) -0.27 6.27 0.08; Si(s) 1.78 2.88 0.02"}, "run_times": ["a search for a fragment's poses with the learned potential PET-MAD (120 atoms): 1,163 s on 16 vCPUs (Intel Xeon).", "relaxations with a learned potential, and not DFT (120 atoms): 24 s on one shared H100.", "rev-vdW-DF2 relaxation of a slab, 3 runs (108 to 120 atoms): 33 to 108 s each on 16 vCPUs (AMD EPYC).", "rev-vdW-DF2 single point on a slab, with a search for lower electronic states, 4 runs (108 to 120 atoms): 26 to 326 s each on 16 vCPUs (AMD EPYC).", "r²SCAN+rVV10 single point on a slab, with a search for lower electronic states, 2 runs (108 to 120 atoms): 128 to 354 s each on 16 vCPUs (AMD EPYC, Intel Xeon).", "optB88-vdW single point on a slab, with a search for lower electronic states, 2 runs (108 to 120 atoms): 47 to 160 s each on 16 vCPUs (AMD EPYC, Intel Xeon).", "RPBE single point on a slab, with a search for lower electronic states, 2 runs (108 to 120 atoms): 45 to 48 s each on 16 vCPUs (AMD EPYC).", "rev-vdW-DF2 force constants of an adsorbate by finite differences in the DFT code, 2 runs (120 atoms): 926 to 1,073 s each on 16 vCPUs (Intel Xeon)."]}